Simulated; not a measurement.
{"formula": "Tl5I4Br", "space_group": "Immm", "property": "refractive index and optical absorption", "method": {"name": "r²SCAN with spin–orbit coupling, by independent particles, with the shift that would give HSE06's gap without the coupling, and without excitons, local fields or phonons", "program": "dft", "known_error": "In our tests it missed 15 measured gaps of compounds of Tl, Pb or Bi by 0.4 eV on average, mostly too low, and eight refractive indices were 4% too high."}, "notes": ["Each transition is smeared by 0.1 eV, which limits how well an onset is placed.", "In our tests on five halides of Tl or Pb, HSE06's gap with the coupling was 0.4 to 1.0 eV narrower than the measured one.", "The remaining notes are on the crystal's structure and ground state.", "Without spin–orbit coupling, the gap in r²SCAN+rVV10 of a halide of Tl or Pb is typically about 10% too narrow.", "With spin–orbit coupling a gap in r²SCAN+rVV10 is usually too narrow, so it needn't be nearer the real one than the gap without."], "values": {"refractive_index_at_long_wavelengths": 2.44, "electronic_permittivity": 5.97, "refractive_index_at_589_nm": 2.75, "refractive_index_at_589_nm_by_polarisation": {"along a": 2.75, "along b": 2.74, "along c": 2.75}, "birefringence_at_long_wavelengths": 0.004, "birefringence_at_589_nm": 0.009, "abbe_number": null, "onset_of_direct_absorption_at_1_per_μm_eV": 2.25, "onset_above_band_gap_eV": 0.02, "onset_of_direct_absorption_at_10_per_μm_eV": 2.94, "direct_absorption_at_589_nm_per_μm": 0, "efficiency_of_an_ideal_solar_cell_0.5_μm_thick_by_direct_absorption_percent": 16.8}, "structure": {"cell": {"a": 4.879, "b": 6.888, "c": 24.24}, "sites": [["Tl", "2a", 0, 0, 0], ["Tl", "4i", 0, 0, 0.2036], ["Tl", "4i", 0, 0, 0.4084], ["I", "4j", 0.5, 0, 0.1015], ["I", "4j", 0.5, 0, 0.3056], ["Br", "2d", 0.5, 0, 0.5]], "relaxed_in": "r²SCAN+rVV10", "starting_structure": "a calculated one from the Alexandria database"}, "ground_state": {"method": "r²SCAN+rVV10", "program": "dft", "energy_above_hull_meV_per_atom": 27, "magnetic_order": "none"}, "notes_on_the_results": {"notes": ["Every transition is moved up by 0.27 eV, which without the coupling would make the least direct gap 2.58 eV, as in HSE06. The coupling narrows r²SCAN's least direct gap by 0.35 eV, to 1.96 eV, which the shift makes 2.23 eV. It narrows r²SCAN's band gap by 0.34 eV, and the same change turns the 2.57 eV in HSE06 into 2.23 eV.", "Up to 9 eV, the mean ε₂, smoothed by 0.1 eV, has peaks of 11 at 4.5 eV and 4.2 at 8.3 eV.", "The mean index rises by 0.2756 from 656 to 486 nm, for an Abbe number of 6.4, which doesn't count, since the crystal absorbs at or near those wavelengths.", "Sunlight (AM1.5G) offers 10.1 mA/cm² above the band gap of 2.23 eV, of which a film 500 nm thick on a mirror, with no reflection at its front, absorbs 9.4. With only the radiative loss of a perfect absorber with that gap, a film's efficiency would be 16.8%.", "Without the coupling, by the same functional and shift, absorption would reach 1 per μm at 2.69 eV, which is 0.12 eV above its band gap of 2.57 eV; the index at 589 nm would be 2.55; a film's efficiency would be 8.8%."]}, "run_times": {"this_property": ["r²SCAN single point, 2 runs (10 atoms): 8 s (25 k-points) and 14 s (96 k-points) on 4 vCPUs (Intel Xeon).", "r²SCAN single point with band energies, 2 runs (10 atoms, 25 k-points): 14 s (bands at 15 k-points) and 20 s (bands at 37 k-points) on 4 vCPUs (Intel Xeon).", "HSE06 single point with band energies (10 atoms, 25 k-points, bands at 3 k-points): 26 s on 16 vCPUs (Intel Xeon).", "r²SCAN+SOC single point with band energies (10 atoms, 25 k-points, with a search for the band edges over many further k-points): 23 s on 16 vCPUs (Intel Xeon).", "r²SCAN+SOC single point with independent-particle optics (10 atoms, 48 k-points, 1,296-point k-mesh for the optics, 276 bands): 13 min on 16 vCPUs (Intel Xeon).", "r²SCAN single point with independent-particle optics (10 atoms, 48 k-points, 1,296-point k-mesh for the optics, 138 bands): 65 s on 16 vCPUs (Intel Xeon).", "r²SCAN single point with independent-particle optics (10 atoms, 40 k-points, 20-point k-mesh for the optics, 138 bands, k·p interpolation between the k-points): 2.6 min on 4 vCPUs (Intel Xeon).", "Together these used 4.3 vCPU-hours."]}}